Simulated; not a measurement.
{"formula": "CuMgInTe3", "space_group": "Cm", "property": "point defect", "of": {"defect": "Mg vacancy"}, "method": {"name": "r²SCAN+rVV10 supercell at one k-point, searched from several starting structures in PBEsol, corrected for its size, and set against HSE06's band edges", "program": "VASP 6.6.1, with our DFT code for the band edges and the permittivity, and pydefect 0.10.1 for the correction"}, "notes": ["Charges from +2 to −2 were calculated, in a supercell of 48 atoms whose images lie 10.9 Å apart. There, at one mean-value k-point, away from Γ, VASP relaxed 27 defect structures with PBEsol, and then, with r²SCAN+rVV10, the best at each charge that the defect held. A relaxation stops, often at its first step in the second functional, once it is predicted to gain under 4 meV more in the first or 8 meV in the second, and that gain is counted. One that runs out of steps may have up to 50 meV left. The size correction (after Kumagai and Oba) uses a static permittivity of 10.5 to 11.0 by axis.", "At a charge of 0 or above, the vacancy's holes can bond the anions around it in many ways. So further starting structures brought those anions together, or moved one towards the empty site. The most promising new structures, if any, were also relaxed in r²SCAN+rVV10, and count where it finds them clearly lower. A still lower one isn't ruled out.", "The remaining notes are on the crystal's structure and ground state.", "r²SCAN+rVV10 puts Cu's and Ag's filled d levels too high, so such a compound's gap is typically 0.6 to 1.1 eV too narrow, and can close.", "With spin–orbit coupling a gap in r²SCAN+rVV10 is usually too narrow, so it needn't be nearer the real one than the gap without."], "caution": "Some of these results are doubtful; see the notes after them.", "structure": {"cell": {"a": 14.748, "b": 4.443, "c": 6.277, "beta": 115.18}, "sites": [["Cu", "2a", 0, 0, 0], ["Mg", "2a", 0.3384, 0, 0.3245], ["In", "2a", 0.6631, 0, 0.6373], ["Te", "2a", 0.1572, 0, 0.9131], ["Te", "2a", 0.4985, 0, 0.2042], ["Te", "2a", 0.8448, 0, 0.5957]], "relaxed_in": "r²SCAN+rVV10", "starting_structure": "a calculated one, made by putting other elements into a structure from the Materials Project or the Crystallography Open Database and relaxing it with the learned potential PET-OMat"}, "values": {"host_band_gap_eV": 1.42, "stable_charges": [0, -1, -2], "further_charges_may_be_stable": true, "transition_levels": [{"charges": "0/-1", "above_valence_band_eV": null, "below_conduction_band_eV": null}, {"charges": "-1/-2", "above_valence_band_eV": null, "below_conduction_band_eV": null}], "formation_energy_with_fermi_level_at_valence_band_top_eV": {"0": null, "-1": null, "-2": 2.01}, "formation_energy_with_fermi_level_in_mid_gap_eV": 0.59, "growth_for_these_energies": {"favours_the_defect": "most", "chemical_potentials_from_elements_at_0_K_eV": {"Mg": -1.97}, "in_equilibrium_with": ["the phases into which the crystal would decompose, in its place", "solid MgTe from the Materials Project", "solid MgTe₂ from the Materials Project"]}, "opposite_growth": {"chemical_potentials_from_elements_at_0_K_eV": {"Mg": -1.6}, "in_equilibrium_with": ["the phases into which the crystal would decompose, in its place", "elemental Cu", "solid MgTe from the Materials Project", "solid CuInTe₂ from the Materials Project", "solid InTe (structure by analogy)"], "adds_to_formation_energy_eV": 0.36}, "unpaired_electrons": {"-1": 1, "-2": 0}}, "ground_state": {"method": "r²SCAN+rVV10", "program": "our DFT code", "energy_above_hull_meV_per_atom": 27, "magnetic_order": "none"}, "notes_on_the_results": {"notes": ["Aligned by the mean electrostatic potential, HSE06's valence-band top lies 0.45 eV below r²SCAN+rVV10's, and its conduction-band bottom 0.12 eV above r²SCAN+rVV10's, whose gap is 0.86 eV with the supercell's settings. These values leave out spin–orbit coupling, which narrows the ground state's gap by 0.12 eV. Unless it is said below, a deep level stays put while those edges move, so its depth changes by that edge's shift.", "The level (0/−1) isn't given: a further hole may well be held like the one before it, but this method can't show how deeply. It isn't known whether the defect can turn positive. It isn't clear whether one of its orbitals shifts with a band edge from r²SCAN to HSE06, which leaves its level (−1/−2) unsettled.", "At a charge of −2, its 4 nearest Te (at first 2.77 to 2.82 Å away) move about 0.25 Å inwards. At a charge of −1, with one unpaired electron and 45% of the atoms' spin on one Te and two Cu, its 4 nearest Te (at first 2.77 to 2.82 Å away) move about 0.25 Å inwards.", "These energies put the crystal 27 meV per atom above its competing phases of other formulas, which is within the functional's error, so it is taken as level with them, which narrows the chemical potentials' range or fixes them.", "At a charge of −1 the defect can capture an electron from the conduction-band bottom, which frees 0.84 eV. Its luminescence isn't settled, since its level (−1/−2) turns on whether one of its orbitals moves with a band edge, which is in doubt, so these numbers are only for information. The atoms then move, by 1.7 amu^½ Å in mass-weighted distance, and give 0.07 eV to phonons, so the emission peaks at 0.77 eV. Of that relaxation, 0.04 eV is the correction for the cell's size, mostly for the ions' polarisation beyond it. The motion and its forces are only those within the cell. They relax too little within the cell for the phonons' energy to be told from noise, but by a classical estimate the band is 0.14 eV wide at half its height at 300 K. As it came, that energy is 18 meV, for a Huang–Rhys factor of 4.0, which is only for information. The two states' parabolas cross 2.1 eV up, which is the classical barrier to capture without light. Any error in HSE06's gap passes into these energies.", "These further numbers aren't settled. By r²SCAN+rVV10's own states, at +2, 0, −1 and −2, (0/−1) lies 0.16 eV inside the valence band. A carrier in a wide orbital is counted from its band edge there, and moves with it from r²SCAN to HSE06. The energy of a hole in a wide orbital depends on the cell. At its one k-point, the perfect crystal's highest filled level lies 0.40 eV below the valence-band top. At a charge of −1 the search for a trapped hole found one that is bound by 0.42 eV, but only 23% of it lies on its leading atom. The distortion that traps the hole costs 0.09 eV, so that its light would peak at 0.91 eV.", "These numbers aren't settled, and are only for information. With the Fermi level at the valence-band top, the formation energy came out at 1.38 eV or less at a charge of 0 and 1.43 eV at −1. A bound isn't a run's energy, but that of the next charge with a weakly bound carrier added. Counted from the valence-band top, the runs put the level (−1/−2) at 0.58 eV.", "With the Fermi level at the valence-band top, the formation energy is 2.29 eV at a charge of +2. By these runs that charge is never stable, and in a larger cell the defect may not keep it.", "With the Fermi level less than 0.41 eV below the conduction-band bottom its energy is below zero, so it would form until it had pushed the Fermi level back."], "on_the_method": {"known_error": "This sort of defect wasn't checked systematically, but donors' levels deeper than 0.1 eV were 0.4 eV from measured ones on average, and anion vacancies' 0.6 eV; formation energies were 0.5 eV off for Schottky and Frenkel pairs, nearly all in halides, and a like calculation of neutral oxygen vacancies was 0.8 eV off."}}, "run_times": {"this_property": ["Our DFT code, r²SCAN single point, 2 runs (6 atoms): 12 s (48 k-points) and 22 s (192 k-points) on 4 vCPUs (AMD EPYC).", "Our DFT code, r²SCAN single point with band energies, 2 runs (6 atoms, 135 k-points): 18 s (bands at 22 k-points) and 35 s (bands at 164 k-points) on 4 vCPUs (AMD EPYC).", "Our DFT code, HSE06 single point with band energies (6 atoms, 72 k-points, bands at 3 k-points): 80 s on 16 vCPUs (AMD EPYC).", "Our DFT code, r²SCAN single point with band energies (6 atoms, 135 k-points, bands at 4 k-points): 12 s on 4 vCPUs (Intel Xeon 6975P-C).", "Our DFT code, r²SCAN DFPT Γ-point phonons, permittivity and Born charges with their ground state (6 atoms, 135 k-points, further k-points of its own for the field's response): 4.6 min on 4 vCPUs (Intel Xeon 6975P-C).", "pydefect, finite-size charge corrections, 29 runs: 1 to 4 s each on 4 vCPUs, summing to 67 s.", "Its runs, timed or not, include those on the perfect crystal, and any on an element, but not those behind its hull of competing phases."]}}